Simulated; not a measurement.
{"material": "amorphous SiO₂/largely crystalline HfO₂ with an oxide layer of Y, at 10.9×10¹⁴ cations/cm²", "family": "thinner and thicker dipole layers between amorphous silica and largely crystalline hafnia", "design": {"dopant": "Y", "codopant": null, "share": 50, "cations": 12}, "added_cations_1e14_per_cm2": {"Y": 10.88}, "method": "Learned potentials made this structure. NEP89 quenched the two films, and PET-MAD relaxed them, and then, with every mass set to 25 u, melted the middle of the stack at 5000 K, held it at 3200 K for 4.5 ps, cooled it to 1400 K in 9 ps and then to 100 K, and relaxed it. r²SCAN at 500 eV (PAW, Γ point, dipole correction) then relaxed it for up to 12 steps, towards 0.12 eV/Å. Atoms tagged 0 stayed where the potentials put them, and those tagged 2 moved as one body. The undoped stacks' and crystalline oxides' values were calculated beforehand in the DFT code, with the same PAW files. A threshold shift is the vacuum step of a blank, which is the same stack with a layer of HfO₂, less this stack's. The blank's layer has as many cations as this one. What HSE06 adds to the blank is taken from a blank with eight. No cell was tested for whether bonds still join the silica to the hafnia.", "check_against_measurements": "At this dose the method failed its check. With La, Al and Y, mean shifts from the blank were 0.37 V off, where predicting no shift gives 0.29, though the three came out in the measured order. From the stack with no layer, which wasn't the check's zero, they were 0.20 V off. The measured values were interpolated or scaled from other doses, and the other elements and quantities are unchecked at this one. Measured with Y alone, in other stacks: −0.14 V for 0.1 nm of its oxide, and −0.22 V for 0.7 nm (Zheng et al., IEEE Transactions on Electron Devices, 2022).", "limits": "There is no silicon channel, gate metal or fixed charge, and the layer was put at the interface by hand. The potentials have no explicit long-range electrostatics. PET-MAD's energies favour large dipoles more than r²SCAN's do, so it probably exaggerates differences between layers. The slab's free faces can set its gap. The melt's height is fixed by an assumed volume for each oxide, which the added thickness mostly repeats.", "note": "This is one small glass. Its step scatters from glass to glass by 0.6 to 1.2 V, depending on the layer, so only the mean of many is a prediction. A state's shares are as the DFT code divides it among the atoms, and another division would give other shares.", "zero_of_the_shifts": "The blank only adds HfO₂ to HfO₂, which should shift nothing, yet its vacuum step lies 0.41 ± 0.05 V from that of the stack with no layer, for an unknown cause. So the zero of these shifts is unsure by about that much, and those from the blank were mostly more negative than the measured ones.", "threshold_shift_of_all_cells_V": {"mean": -0.667, "standard_error": 0.079, "cells": 128, "mean_from_the_stack_with_no_layer": -0.257}, "r2SCAN": {"vacuum_step_hafnia_less_silica_eV": -1.441, "slab_gap_eV": 4.513, "highest_filled_state_shares": {"O": 0.95, "Si": 0.0, "Hf": 0.04, "Y": 0.01}, "lowest_empty_state_shares": {"O": 0.4, "Si": 0.0, "Hf": 0.59, "Y": 0.0}, "threshold_shift_V": -0.029, "largest_force_left_eV_per_angstrom": 0.093, "dopants": {"Y": {"effective_coordination_number": 5.6, "oxygen_bond_angstrom": 2.274, "share_of_its_oxygens_on_Si": 0.45, "share_of_its_oxygens_on_Hf": 0.57}}, "Si_O_Si_bridges": 39, "oxygens_on_one_Si": 18, "O_O_bonds": 0}, "structure_from_the_learned_potentials": {"cell_angstrom": [10.5, 10.5, 30.0], "elements": "O O O O O Si Si O Si Si Si O Si Si O O O Si O Si Si O O Si Si Si O O O O O Si O O O O O O O O Si O O O Si O O O O O O O O Si O O O Si Si O Si Si Si O Si O Si O O O O O Hf O O O Hf O Hf O O O O O O O Hf O O O Hf Hf O O O O Hf O O O O O O Hf Hf O Hf O Hf O O Hf O O Hf Hf O O Hf O Hf O Hf O Hf O Hf O O Hf O Hf O O Hf O O O O O O O Hf Hf O O Y O O Y Y O O O Y O Y Y O O O O Y O Y Y Y O O O O O Y Y", "tags": "101011000000111100101101001100010011001110100001010111001011010010110110211222221212112212212221212111111112222111222112211211122212121221211211111111111111111111111111111111", "positions_angstrom": [[10.084, 9.458, 12.613], [6.463, 9.793, 5.253], [6.788, 5.863, 10.114], [7.145, 3.904, 5.634], [10.068, 5.237, 14.353], [9.271, 0.96, 9.042], [5.062, 9.721, 6.091], [4.737, 3.018, 6.177], [2.286, 0.317, 6.17], [1.471, 7.931, 7.439], [6.609, 5.971, 8.526], [3.157, 4.156, 7.907], [0.188, 6.572, 15.09], [7.984, 5.395, 11.134], [1.285, 8.008, 9.039], [4.266, 5.988, 17.198], [5.326, 6.929, 8.151], [5.747, 4.28, 6.368], [0.948, 7.721, 14.141], [3.699, 2.698, 7.366], [9.654, 0.472, 12.008], [2.684, 3.09, 10.198], [3.79, 0.089, 5.534], [5.067, 6.465, 15.847], [8.681, 3.822, 6.201], [6.807, 9.943, 8.52], [9.721, 0.037, 10.369], [5.141, 2.453, 11.215], [4.597, 8.189, 5.981], [6.177, 4.528, 7.919], [0.676, 4.201, 8.545], [4.016, 2.034, 10.167], [8.748, 3.639, 7.821], [8.982, 10.395, 5.314], [8.477, 6.716, 11.921], [2.375, 5.762, 9.966], [1.889, 9.407, 6.882], [8.011, 6.479, 7.805], [9.716, 2.351, 9.75], [7.66, 0.822, 8.875], [2.193, 4.326, 9.202], [4.516, 2.015, 8.585], [5.156, 2.881, 16.974], [9.978, 0.842, 7.53], [9.97, 1.032, 5.914], [5.452, 10.163, 7.63], [8.366, 7.775, 5.491], [3.398, 0.565, 10.724], [2.732, 6.909, 7.187], [0.064, 1.611, 12.752], [0.962, 0.732, 5.306], [8.936, 9.202, 17.418], [1.692, 3.202, 14.918], [0.962, 8.564, 12.761], [9.45, 2.54, 5.554], [2.49, 1.681, 7.044], [3.358, 8.287, 10.618], [7.912, 9.303, 5.832], [3.595, 9.63, 11.524], [6.627, 9.109, 9.856], [9.066, 6.73, 6.545], [2.065, 7.336, 10.279], [4.341, 6.862, 6.842], [4.889, 5.607, 5.937], [1.177, 0.774, 16.576], [9.337, 5.275, 5.864], [9.706, 3.813, 9.091], [4.946, 9.578, 12.384], [0.046, 7.358, 6.875], [9.308, 7.333, 15.538], [9.197, 4.836, 10.207], [7.828, 9.237, 7.465], [9.459, 9.489, 23.207], [4.438, 9.45, 17.162], [3.795, 7.768, 19.092], [0.072, 0.739, 22.928], [6.79, 7.738, 24.298], [5.639, 2.489, 24.738], [4.2, 2.487, 23.218], [2.831, 9.48, 24.68], [6.597, 5.994, 20.812], [0.387, 5.989, 24.744], [3.869, 0.697, 19.087], [5.64, 5.992, 24.738], [6.314, 7.536, 16.107], [6.422, 4.418, 18.842], [6.791, 4.239, 24.304], [2.83, 5.984, 24.691], [1.141, 7.597, 18.93], [0.072, 4.237, 22.931], [9.456, 2.489, 23.21], [10.267, 9.274, 19.044], [2.794, 0.737, 22.733], [5.319, 4.237, 22.922], [2.83, 2.479, 24.696], [3.923, 9.451, 21.043], [9.458, 5.989, 23.206], [9.138, 4.49, 19.2], [0.387, 2.486, 24.747], [6.438, 7.66, 18.817], [3.894, 2.535, 21.113], [1.4, 9.657, 20.408], [9.358, 0.647, 19.062], [2.512, 4.183, 20.611], [8.005, 7.428, 17.18], [3.932, 6.001, 21.016], [7.886, 0.732, 20.54], [5.321, 7.735, 22.912], [4.202, 5.985, 23.217], [2.797, 7.725, 22.732], [8.078, 2.493, 24.675], [7.698, 7.723, 20.646], [3.754, 4.284, 19.048], [1.414, 5.977, 20.966], [1.539, 7.734, 24.317], [1.537, 4.234, 24.323], [8.047, 4.239, 22.719], [1.155, 9.913, 17.519], [5.106, 5.964, 19.312], [8.047, 0.743, 22.718], [6.788, 0.74, 24.301], [9.062, 7.424, 19.061], [2.629, 0.778, 20.662], [8.078, 9.49, 24.668], [10.47, 5.961, 19.573], [9.167, 6.041, 21.164], [5.143, 9.518, 19.166], [2.794, 4.227, 22.739], [0.388, 9.487, 24.745], [4.204, 9.485, 23.209], [7.707, 3.218, 14.757], [1.539, 0.735, 24.319], [9.181, 2.488, 21.036], [0.075, 7.74, 22.923], [7.761, 4.234, 20.607], [5.639, 9.489, 24.731], [8.079, 5.993, 24.67], [9.198, 9.348, 20.934], [8.049, 7.737, 22.716], [6.551, 0.556, 18.683], [8.011, 5.502, 16.719], [5.317, 0.739, 22.916], [6.985, 3.838, 16.601], [2.493, 7.807, 20.633], [4.524, 1.707, 14.058], [1.543, 2.104, 17.48], [2.428, 4.227, 16.931], [6.744, 2.434, 20.693], [5.788, 5.206, 15.13], [5.465, 9.035, 14.495], [8.126, 0.598, 16.884], [1.3, 6.202, 16.246], [6.642, 9.49, 20.693], [6.481, 0.227, 15.497], [9.994, 2.977, 14.564], [1.097, 7.475, 11.573], [4.552, 0.993, 16.207], [2.445, 1.633, 13.596], [8.412, 2.691, 17.357], [7.469, 4.372, 12.291], [2.386, 0.48, 15.49], [6.903, 7.904, 13.55], [5.191, 2.515, 19.225], [1.206, 4.521, 18.783], [2.707, 8.067, 17.071], [7.819, 5.947, 14.083], [6.433, 2.309, 12.93], [2.253, 9.638, 12.616], [10.232, 1.078, 15.859], [1.449, 2.401, 20.445], [3.978, 7.435, 15.123], [8.056, 0.611, 12.358], [7.563, 8.776, 11.723], [10.271, 2.666, 18.957]]}, "structure_after_r2SCAN": {"cell_angstrom": [10.5, 10.5, 30.0], "elements": "O O O O O Si Si O Si Si Si O Si Si O O O Si O Si Si O O Si Si Si O O O O O Si O O O O O O O O Si O O O Si O O O O O O O O Si O O O Si Si O Si Si Si O Si O Si O O O O O Hf O O O Hf O Hf O O O O O O O Hf O O O Hf Hf O O O O Hf O O O O O O Hf Hf O Hf O Hf O O Hf O O Hf Hf O O Hf O Hf O Hf O Hf O Hf O O Hf O Hf O O Hf O O O O O O O Hf Hf O O Y O O Y Y O O O Y O Y Y O O O O Y O Y Y Y O O O O O Y Y", "tags": "101011000000111100101101001100010011001110100001010111001011010010110110211222221212112212212221212111111112222111222112211211122212121221211211111111111111111111111111111111", "positions_angstrom": [[9.979, 9.4, 12.457], [6.463, 9.793, 5.253], [6.85, 5.799, 10.107], [7.145, 3.904, 5.634], [9.676, 5.262, 14.012], [9.21, 0.971, 8.978], [5.062, 9.721, 6.091], [4.737, 3.018, 6.177], [2.286, 0.317, 6.17], [1.471, 7.931, 7.439], [6.609, 5.971, 8.526], [3.157, 4.156, 7.907], [-0.239, 6.542, 14.802], [8.097, 5.375, 11.105], [1.266, 8.003, 9.036], [3.728, 5.842, 16.697], [5.326, 6.929, 8.151], [5.747, 4.28, 6.368], [0.69, 7.762, 14.084], [3.699, 2.698, 7.366], [9.468, 0.354, 11.821], [2.616, 3.094, 10.192], [3.79, 0.089, 5.534], [4.516, 6.251, 15.332], [8.681, 3.822, 6.201], [6.807, 9.943, 8.52], [9.609, -0.052, 10.215], [5.009, 2.319, 11.195], [4.597, 8.189, 5.981], [6.177, 4.528, 7.919], [0.676, 4.201, 8.545], [3.91, 2.005, 10.115], [8.748, 3.639, 7.821], [8.982, 10.395, 5.314], [8.476, 6.743, 11.872], [2.395, 5.758, 9.945], [1.889, 9.407, 6.882], [8.011, 6.479, 7.805], [9.685, 2.331, 9.726], [7.599, 0.866, 8.808], [2.181, 4.333, 9.183], [4.516, 2.015, 8.585], [4.493, 2.846, 16.517], [9.978, 0.842, 7.53], [9.97, 1.032, 5.914], [5.452, 10.163, 7.63], [8.366, 7.775, 5.491], [3.134, 0.571, 10.529], [2.732, 6.909, 7.187], [-0.194, 1.594, 12.417], [0.962, 0.732, 5.306], [8.197, 9.199, 16.902], [1.136, 3.256, 14.48], [0.846, 8.532, 12.661], [9.45, 2.54, 5.554], [2.49, 1.681, 7.044], [3.33, 8.288, 10.592], [7.912, 9.303, 5.832], [3.423, 9.708, 11.389], [6.571, 9.087, 9.815], [9.066, 6.73, 6.545], [2.05, 7.314, 10.26], [4.341, 6.862, 6.842], [4.889, 5.607, 5.937], [0.587, 0.775, 16.074], [9.337, 5.275, 5.864], [9.72, 3.796, 9.075], [4.773, 9.898, 12.227], [0.046, 7.358, 6.875], [8.88, 7.317, 15.209], [9.316, 4.881, 10.17], [7.828, 9.237, 7.465], [8.838, 9.429, 22.64], [3.907, 9.294, 16.529], [3.209, 7.7, 18.524], [-0.55, 0.68, 22.361], [6.169, 7.679, 23.731], [5.018, 2.429, 24.171], [3.578, 2.428, 22.651], [2.21, 9.421, 24.113], [6.001, 5.934, 20.279], [-0.234, 5.93, 24.176], [3.275, 0.601, 18.472], [5.018, 5.933, 24.171], [5.762, 7.318, 15.638], [5.83, 4.391, 18.319], [6.17, 4.18, 23.736], [2.208, 5.924, 24.124], [0.564, 7.554, 18.389], [-0.549, 4.178, 22.364], [8.835, 2.43, 22.643], [9.663, 9.232, 18.475], [2.172, 0.678, 22.166], [4.698, 4.178, 22.355], [2.209, 2.42, 24.13], [3.325, 9.395, 20.472], [8.836, 5.93, 22.639], [8.582, 4.468, 18.646], [-0.234, 2.427, 24.18], [5.861, 7.597, 18.299], [3.286, 2.44, 20.552], [0.801, 9.61, 19.835], [8.814, 0.58, 18.531], [1.893, 4.099, 20.073], [7.438, 7.361, 16.743], [3.323, 5.978, 20.478], [7.285, 0.68, 19.951], [4.699, 7.676, 22.345], [3.581, 5.926, 22.65], [2.176, 7.666, 22.165], [7.457, 2.433, 24.108], [7.114, 7.66, 20.108], [3.193, 4.22, 18.574], [0.82, 5.927, 20.442], [0.918, 7.675, 23.75], [0.916, 4.174, 23.756], [7.426, 4.179, 22.152], [0.515, 9.856, 16.934], [4.499, 5.91, 18.807], [7.426, 0.684, 22.151], [6.166, 0.68, 23.734], [8.504, 7.369, 18.523], [2.03, 0.713, 20.081], [7.457, 9.43, 24.101], [9.922, 5.906, 19.03], [8.574, 5.992, 20.6], [4.577, 9.432, 18.638], [2.173, 4.167, 22.172], [-0.233, 9.427, 24.178], [3.583, 9.426, 22.642], [7.226, 2.748, 14.616], [0.918, 0.676, 23.752], [8.581, 2.445, 20.461], [-0.546, 7.68, 22.356], [7.188, 4.169, 20.034], [5.018, 9.429, 24.164], [7.458, 5.933, 24.103], [8.589, 9.287, 20.374], [7.428, 7.677, 22.149], [5.932, 0.461, 18.159], [7.508, 5.396, 16.169], [4.696, 0.68, 22.349], [6.373, 3.755, 16.244], [1.898, 7.752, 20.067], [3.942, 1.752, 13.85], [1.06, 2.018, 17.039], [1.939, 4.114, 16.47], [6.15, 2.377, 20.178], [5.291, 5.01, 14.655], [4.915, 8.868, 14.2], [7.56, 0.668, 16.278], [0.803, 6.09, 15.973], [6.035, 9.42, 20.164], [5.864, 0.206, 14.929], [9.414, 3.074, 13.911], [1.071, 7.388, 11.549], [3.859, 0.916, 15.851], [1.984, 1.816, 13.164], [7.539, 2.558, 17.294], [7.73, 4.308, 12.272], [1.76, 0.49, 14.972], [6.405, 7.782, 13.184], [4.611, 2.433, 18.721], [0.649, 4.425, 18.309], [2.112, 7.962, 16.501], [7.38, 5.944, 13.853], [5.936, 1.621, 13.004], [2.12, 9.607, 12.495], [9.637, 1.231, 15.457], [0.84, 2.316, 19.923], [3.448, 7.2, 14.568], [7.903, 0.401, 12.248], [7.491, 8.673, 11.637], [9.674, 2.605, 18.422]]}, "run_times": ["melt and quench of 2 cells with the learned potential PET-MAD, 64 runs (174 atoms): 2,222 to 5,512 s each on 4 vCPUs (AMD EPYC, Intel Xeon).", "r²SCAN relaxation, 128 runs (174 atoms): 111 to 937 s each on 16 vCPUs (AMD EPYC, Intel Xeon).", "HSE06 single point, 4 runs (174 atoms): 446 to 554 s each on 16 vCPUs (AMD EPYC)."]}